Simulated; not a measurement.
{"formula": "PdGaSn", "space_group": "Pnma", "property": "Bader charges", "method": {"name": "r²SCAN, with Bader's analysis of the density", "program": "our DFT code", "known_error": "In our tests on over 100 crystals, our DFT code's and VASP's mean charges of an element differed by 0.01 e in the median, and by about 0.3 e at most, in perchlorates, where our DFT code's match a calculation with all the electrons."}, "notes": ["A Bader charge is not an oxidation state: in a salt it's usually smaller, and in an alloy it also counts how the atoms share the space.", "Our own script averages the atoms' charges, and gives any maximum of the density on a bond between two like atoms of a non-metal or metalloid to those atoms.", "Electrons between the atoms, as in an electride, count as an atom's unless the density has a maximum there.", "The values leave out spin–orbit coupling.", "The remaining notes are on the crystal's structure and ground state.", "r²SCAN puts grey tin, the reference for Sn, about 0.1 eV per atom too far below white tin, the metal (against the real difference in Mehl et al., arXiv:2010.07168). So a metal's formation energy can be about 0.1 eV too high for each Sn atom, as our fit to measured intermetallics also finds, with a wide scatter. That changes its energy above the hull only where elemental Sn is a competing phase."], "caution": "The crystal's structure or ground state is in some doubt; see the notes after the results.", "values": {"mean_charges_e": {"Pd": -0.67, "Ga": 0.31, "Sn": 0.36}, "mean_basin_volumes_Å3": {"Pd": 19.4, "Ga": 17.3, "Sn": 22.8}}, "structure": {"cell": {"a": 7.938, "b": 4.164, "c": 7.197}, "sites": [["Pd", "4c", 0.0934, 0.25, 0.0861], ["Ga", "4c", 0.0115, 0.25, 0.739], ["Sn", "4c", 0.221, 0.25, 0.4372]], "relaxed_in": "r²SCAN", "starting_structure": "a calculated one from the Open Quantum Materials Database"}, "ground_state": {"method": "r²SCAN", "program": "our DFT code", "energy_above_hull_meV_per_atom": 108, "magnetic_order": "none"}, "notes_on_the_results": {"notes": ["The remaining notes are on the crystal's structure and ground state.", "Another structure of this formula, one from OQMD in space group F-43m, lies 60 meV per atom below the crystal."]}, "run_times": {"this_property": ["Our DFT code, r²SCAN single point with Bader charges (12 atoms, 360 k-points): 95 s on 4 vCPUs (Intel Xeon)."]}}